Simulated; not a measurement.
{"material": "Hg₀.₄₃₇₅Cd₀.₅₆₂₅S₀.₆₈₇₅Se₀.₃₁₂₅/InAs on InAs(110)", "family": "junctions between semiconductors of different families", "design": {"substrate": "InAs", "face": "110", "first": "Hg0.4375Cd0.5625S0.6875Se0.3125", "second": "InAs"}, "junction": "Hg₀.₄₃₇₅Cd₀.₅₆₂₅S₀.₆₈₇₅Se₀.₃₁₂₅/InAs on InAs(110)", "substrate": "InAs", "face": "110", "method": "VASP. Each layer is strained to the substrate's lattice and relaxed in r²SCAN+rVV10. Its band edges are HSE06's, plus the shift that spin–orbit coupling gives the valence edge in r²SCAN. A superlattice of the two, relaxed in r²SCAN, lines them up. An alloy's conduction edge is the centre of its lowest unfolded valley. Its valence edge comes from the centre of its cell's three top levels, split again by the standard three-band formula, with its parents' calculated splitting under this strain and the cell's own strength of spin–orbit coupling.", "check_against_measurements": {"summary": "Against 14 measured junctions between families, the barrier for holes missed by 0.38 eV on average and by up to 0.75. Ten have germanium or its tin alloy as one side, six of them from one laboratory, and all ten steps came out too large in size. Only two join a III–V to a II–VI, and both came out about 0.2 eV too small. The other two, with silicon and copper chloride, came out 0.6 eV too small, and silicon-rich layers were left out of these rules after that was seen. Ten were measured on (001), where the offset depends on the interface's make-up, and all were calculated on (110). Barriers for electrons missed by 0.34 on average, their changes were no better than predicting none, and the gaps weren't scored.", "properties": {"barrier for holes": {"bar": "missed, with values 0.38 eV off on average against a bar of 0.34, though its error in a change is 0.17 where predicting no change has 0.49", "least_change_taken_as_resolved": "0.65 eV"}}, "failed": {"barrier for electrons": "an error in a change of 0.34 eV, against a bar of 0.17 and 0.33 for predicting no change"}}, "limits": "The atoms are at rest and the interfaces abrupt. Each layer is taken as coherent and uniform, whether or not it could be grown so. This method's gaps are mostly too small, by up to about 0.3 eV in cubic III–V compounds, 0.5 in cubic II–VI ones and 0.9 in ZnO, so it can close a narrow gap that is really open. Real interfaces between families mix and dope each other, which is left out. Against the centre of the top levels in cells of 256 atoms, in r²SCAN without spin–orbit coupling, an alloy's valence edge was mostly within 0.04 eV, but up to 0.12 too low in alloys of very unlike anions, whose highest, partly localised level lay up to 0.18 above it. The small cell also mixes the valleys, so the conduction edge can lie 0.3 eV above the cell's lowest level, and is then uncertain by about 0.1.", "definition": "A barrier is the step in energy that a carrier meets in passing from the first layer into the second, as the mean of the superlattice's two interfaces. For electrons it is the second layer's conduction edge less the first's, and for holes the first layer's valence edge less the second's.", "barriers_eV": {"HSE06": {"electrons": 0.058, "holes": -0.565}, "HSE06 with spin–orbit coupling": {"electrons": 0.058, "holes": -0.656}}, "alignment_as_calculated": "of type II, with electrons in the first layer and holes in the second, whose edges lie 0.24 eV apart (within the method's error of touching), though its smaller barrier is near enough to zero for the method's error to change the type", "first_layer": {"material": "Hg0.4375Cd0.5625S0.6875Se0.3125", "cell": "one special quasirandom structure of 32 atoms", "unstrained_a_by_Vegards_law_A": 5.962, "mean_strain_in_plane_percent": 2.08, "strain_along_growth_axis_percent": -2.26, "mean_tensile_stress_in_plane_GPa": 1.7, "mean_bond_lengths_A": {"Cd–S": 2.563, "Cd–Se": 2.652, "Hg–S": 2.586, "Hg–Se": 2.669}, "band_gap_eV": {"HSE06": 0.915, "HSE06 with spin–orbit coupling": 0.898}, "HSE06_valleys_above_conduction_edge_eV": {"Γ": [0.0], "L": [1.83, 1.83, 2.11, 2.12], "X": [3.04, 3.04, 2.96], "Δ": [3.11, 3.11, 3.01]}, "splitting_of_top_two_valence_bands_from_its_parents_under_this_strain_eV": 0.124, "small_cells_own_highest_level_above_the_valence_edge_eV": 0.005, "structure_before_relaxing": {"cell_A": [[8.607, 0.0, 0.0], [0.0, 12.172, 0.0], [0.0, 0.0, 8.328]], "symbols": ["Hg", "S", "Cd", "S", "Cd", "Se", "Hg", "Se", "Hg", "S", "Cd", "S", "Hg", "S", "Cd", "S", "Cd", "Se", "Hg", "S", "Cd", "Se", "Hg", "S", "Cd", "S", "Cd", "S", "Cd", "S", "Hg", "Se"], "positions_A": [[0.0, 0.0, 1.041], [0.0, 1.522, 3.123], [2.152, 3.043, 3.123], [2.152, 4.564, 1.041], [0.0, 0.0, 5.205], [0.0, 1.522, 7.287], [2.152, 3.043, 7.287], [2.152, 4.564, 5.205], [0.0, 6.086, 1.041], [0.0, 7.608, 3.123], [2.152, 9.129, 3.123], [2.152, 10.65, 1.041], [0.0, 6.086, 5.205], [0.0, 7.608, 7.287], [2.152, 9.129, 7.287], [2.152, 10.65, 5.205], [4.303, 0.0, 1.041], [4.303, 1.522, 3.123], [6.455, 3.043, 3.123], [6.455, 4.564, 1.041], [4.303, 0.0, 5.205], [4.303, 1.522, 7.287], [6.455, 3.043, 7.287], [6.455, 4.564, 5.205], [4.303, 6.086, 1.041], [4.303, 7.608, 3.123], [6.455, 9.129, 3.123], [6.455, 10.65, 1.041], [4.303, 6.086, 5.205], [4.303, 7.608, 7.287], [6.455, 9.129, 7.287], [6.455, 10.65, 5.205]]}, "structure_after_relaxing": {"cell_A": [[8.607, 0.0, 0.0], [0.0, 12.172, 0.0], [0.0, 0.0, 8.241]], "symbols": ["Hg", "S", "Cd", "S", "Cd", "Se", "Hg", "Se", "Hg", "S", "Cd", "S", "Hg", "S", "Cd", "S", "Cd", "Se", "Hg", "S", "Cd", "Se", "Hg", "S", "Cd", "S", "Cd", "S", "Cd", "S", "Hg", "Se"], "positions_A": [[-0.003, -0.122, 1.075], [0.004, 1.542, 3.078], [2.076, 3.031, 3.024], [2.164, 4.656, 1.059], [0.068, -0.042, 5.09], [-0.003, 1.539, 7.221], [2.167, 3.08, 7.266], [2.163, 4.656, 5.12], [0.011, 6.063, 1.03], [0.01, 7.666, 3.067], [2.157, 9.07, 3.091], [2.16, 10.609, 1.041], [-0.051, 6.145, 5.155], [0.012, 7.659, 7.238], [2.146, 9.091, 7.215], [2.137, 10.612, 5.144], [4.309, -0.157, 1.046], [4.283, 1.55, 3.07], [6.508, 3.046, 3.092], [6.451, 4.661, 1.052], [4.23, -0.09, 5.141], [4.32, 1.519, 7.236], [6.456, 3.13, 7.211], [6.452, 4.662, 5.132], [4.303, 6.08, 1.042], [4.299, 7.644, 3.071], [6.455, 9.018, 3.038], [6.453, 10.622, 1.057], [4.366, 6.15, 5.144], [4.275, 7.627, 7.234], [6.442, 9.043, 7.256], [6.465, 10.648, 5.124]]}}, "second_layer": {"material": "InAs", "cell": "four atoms", "unstrained_a_by_Vegards_law_A": 6.086, "mean_strain_in_plane_percent": 0.0, "strain_along_growth_axis_percent": -0.0, "mean_tensile_stress_in_plane_GPa": -0.0, "mean_bond_lengths_A": {"In–As": 2.635}, "band_gap_eV": {"HSE06": 0.407, "HSE06 with spin–orbit coupling": 0.3}, "HSE06_valleys_above_conduction_edge_eV": {"Γ": [-0.0], "L": [1.19, 1.19, 1.19, 1.19], "X": [1.74, 1.74, 1.74], "Δ": [1.8, 1.8, 1.8]}, "r2SCAN_splitting_of_top_two_valence_bands_eV": 0.0, "structure_before_relaxing": {"cell_A": [[4.303, 0.0, 0.0], [0.0, 6.086, 0.0], [0.0, 0.0, 4.303]], "symbols": ["In", "As", "In", "As"], "positions_A": [[0.0, 0.0, 1.076], [0.0, 1.522, 3.228], [2.152, 3.043, 3.228], [2.152, 4.564, 1.076]]}, "structure_after_relaxing": {"cell_A": [[4.303, 0.0, 0.0], [0.0, 6.086, 0.0], [0.0, 0.0, 4.303]], "symbols": ["In", "As", "In", "As"], "positions_A": [[0.0, 0.0, 1.076], [0.0, 1.522, 3.228], [2.152, 3.043, 3.228], [2.152, 4.564, 1.076]]}}, "superlattice_before_relaxing": {"cell_A": [[8.607, 0.0, 0.0], [0.0, 12.172, 0.0], [0.0, 0.0, 33.696]], "symbols": ["Hg", "S", "Cd", "S", "Cd", "Se", "Hg", "Se", "Hg", "S", "Cd", "S", "Hg", "S", "Cd", "S", "Cd", "Se", "Hg", "S", "Cd", "Se", "Hg", "S", "Cd", "S", "Cd", "S", "Cd", "S", "Hg", "Se", "Hg", "S", "Cd", "S", "Cd", "Se", "Hg", "Se", "Hg", "S", "Cd", "S", "Hg", "S", "Cd", "S", "Cd", "Se", "Hg", "S", "Cd", "Se", "Hg", "S", "Cd", "S", "Cd", "S", "Cd", "S", "Hg", "Se", "In", "As", "In", "As", "In", "As", "In", "As", "In", "As", "In", "As", "In", "As", "In", "As", "In", "As", "In", "As", "In", "As", "In", "As", "In", "As", "In", "As", "In", "As", "In", "As", "In", "As", "In", "As", "In", "As", "In", "As", "In", "As", "In", "As", "In", "As", "In", "As", "In", "As", "In", "As", "In", "As", "In", "As", "In", "As", "In", "As", "In", "As", "In", "As"], "positions_A": [[8.604, 12.05, 1.075], [0.004, 1.542, 3.078], [2.076, 3.031, 3.024], [2.164, 4.656, 1.059], [0.068, 12.13, 5.09], [8.604, 1.539, 7.221], [2.167, 3.08, 7.266], [2.163, 4.656, 5.12], [0.011, 6.063, 1.03], [0.01, 7.666, 3.067], [2.157, 9.07, 3.091], [2.16, 10.609, 1.041], [8.556, 6.145, 5.155], [0.012, 7.659, 7.238], [2.146, 9.091, 7.215], [2.137, 10.612, 5.144], [4.309, 12.015, 1.046], [4.283, 1.55, 3.07], [6.508, 3.046, 3.092], [6.451, 4.661, 1.052], [4.23, 12.082, 5.141], [4.32, 1.519, 7.236], [6.456, 3.13, 7.211], [6.452, 4.662, 5.132], [4.303, 6.08, 1.042], [4.299, 7.644, 3.071], [6.455, 9.018, 3.038], [6.453, 10.622, 1.057], [4.366, 6.15, 5.144], [4.275, 7.627, 7.234], [6.442, 9.043, 7.256], [6.465, 10.648, 5.124], [8.604, 12.05, 9.316], [0.004, 1.542, 11.319], [2.076, 3.031, 11.265], [2.164, 4.656, 9.3], [0.068, 12.13, 13.331], [8.604, 1.539, 15.462], [2.167, 3.08, 15.507], [2.163, 4.656, 13.361], [0.011, 6.063, 9.271], [0.01, 7.666, 11.308], [2.157, 9.07, 11.332], [2.16, 10.609, 9.282], [8.556, 6.145, 13.396], [0.012, 7.659, 15.479], [2.146, 9.091, 15.456], [2.137, 10.612, 13.385], [4.309, 12.015, 9.287], [4.283, 1.55, 11.311], [6.508, 3.046, 11.333], [6.451, 4.661, 9.293], [4.23, 12.082, 13.382], [4.32, 1.519, 15.477], [6.456, 3.13, 15.452], [6.452, 4.662, 13.373], [4.303, 6.08, 9.283], [4.299, 7.644, 11.312], [6.455, 9.018, 11.279], [6.453, 10.622, 9.298], [4.366, 6.15, 13.385], [4.275, 7.627, 15.475], [6.442, 9.043, 15.497], [6.465, 10.648, 13.365], [8.607, 0.0, 17.558], [8.607, 1.522, 19.71], [2.152, 3.043, 19.71], [2.152, 4.564, 17.558], [8.607, 0.0, 21.861], [8.607, 1.522, 24.013], [2.152, 3.043, 24.013], [2.152, 4.564, 21.861], [8.607, 0.0, 26.165], [8.607, 1.522, 28.317], [2.152, 3.043, 28.317], [2.152, 4.564, 26.165], [8.607, 0.0, 30.468], [8.607, 1.522, 32.62], [2.152, 3.043, 32.62], [2.152, 4.564, 30.468], [8.607, 6.086, 17.558], [8.607, 7.608, 19.71], [2.152, 9.129, 19.71], [2.152, 10.65, 17.558], [8.607, 6.086, 21.861], [8.607, 7.608, 24.013], [2.152, 9.129, 24.013], [2.152, 10.65, 21.861], [8.607, 6.086, 26.165], [8.607, 7.608, 28.317], [2.152, 9.129, 28.317], [2.152, 10.65, 26.165], [8.607, 6.086, 30.468], [8.607, 7.608, 32.62], [2.152, 9.129, 32.62], [2.152, 10.65, 30.468], [4.303, 0.0, 17.558], [4.303, 1.522, 19.71], [6.455, 3.043, 19.71], [6.455, 4.564, 17.558], [4.303, 0.0, 21.861], [4.303, 1.522, 24.013], [6.455, 3.043, 24.013], [6.455, 4.564, 21.861], [4.303, 0.0, 26.165], [4.303, 1.522, 28.317], [6.455, 3.043, 28.317], [6.455, 4.564, 26.165], [4.303, 0.0, 30.468], [4.303, 1.522, 32.62], [6.455, 3.043, 32.62], [6.455, 4.564, 30.468], [4.303, 6.086, 17.558], [4.303, 7.608, 19.71], [6.455, 9.129, 19.71], [6.455, 10.65, 17.558], [4.303, 6.086, 21.861], [4.303, 7.608, 24.013], [6.455, 9.129, 24.013], [6.455, 10.65, 21.861], [4.303, 6.086, 26.165], [4.303, 7.608, 28.317], [6.455, 9.129, 28.317], [6.455, 10.65, 26.165], [4.303, 6.086, 30.468], [4.303, 7.608, 32.62], [6.455, 9.129, 32.62], [6.455, 10.65, 30.468]]}, "superlattice_after_relaxing": {"cell_A": [[8.607, 0.0, 0.0], [0.0, 12.172, 0.0], [0.0, 0.0, 33.696]], "symbols": ["Hg", "S", "Cd", "S", "Cd", "Se", "Hg", "Se", "Hg", "S", "Cd", "S", "Hg", "S", "Cd", "S", "Cd", "Se", "Hg", "S", "Cd", "Se", "Hg", "S", "Cd", "S", "Cd", "S", "Cd", "S", "Hg", "Se", "Hg", "S", "Cd", "S", "Cd", "Se", "Hg", "Se", "Hg", "S", "Cd", "S", "Hg", "S", "Cd", "S", "Cd", "Se", "Hg", "S", "Cd", "Se", "Hg", "S", "Cd", "S", "Cd", "S", "Cd", "S", "Hg", "Se", "In", "As", "In", "As", "In", "As", "In", "As", "In", "As", "In", "As", "In", "As", "In", "As", "In", "As", "In", "As", "In", "As", "In", "As", "In", "As", "In", "As", "In", "As", "In", "As", "In", "As", "In", "As", "In", "As", "In", "As", "In", "As", "In", "As", "In", "As", "In", "As", "In", "As", "In", "As", "In", "As", "In", "As", "In", "As", "In", "As", "In", "As", "In", "As"], "positions_A": [[8.608, 12.166, 0.827], [0.012, 1.393, 3.069], [2.067, 2.893, 3.007], [2.141, 4.514, 1.008], [0.069, 11.983, 5.071], [8.603, 1.397, 7.197], [2.166, 2.945, 7.225], [2.161, 4.532, 5.082], [-0.005, 6.098, 0.823], [0.006, 7.518, 3.034], [2.144, 8.929, 3.058], [2.145, 10.559, 1.043], [8.55, 6.028, 5.132], [0.012, 7.519, 7.227], [2.146, 8.955, 7.189], [2.137, 10.465, 5.112], [4.306, 12.001, 0.946], [4.28, 1.418, 3.068], [6.528, 2.878, 3.115], [6.465, 4.514, 1.05], [4.228, 11.937, 5.13], [4.32, 1.378, 7.22], [6.457, 2.998, 7.188], [6.451, 4.531, 5.109], [4.303, 5.963, 1.032], [4.301, 7.517, 3.068], [6.465, 8.894, 2.971], [6.466, 10.567, 1.004], [4.368, 6.024, 5.142], [4.277, 7.493, 7.228], [6.447, 8.914, 7.219], [6.463, 10.502, 5.074], [8.599, 11.915, 9.299], [0.012, 1.401, 11.305], [2.083, 2.897, 11.242], [2.164, 4.512, 9.269], [0.057, 11.981, 13.309], [8.604, 1.469, 15.4], [2.153, 3.112, 15.646], [2.166, 4.514, 13.342], [0.007, 5.926, 9.269], [0.009, 7.525, 11.307], [2.156, 8.928, 11.293], [2.16, 10.474, 9.253], [8.554, 5.981, 13.382], [-0.007, 7.571, 15.466], [2.148, 9.029, 15.457], [2.135, 10.475, 13.338], [4.308, 11.889, 9.285], [4.283, 1.403, 11.323], [6.512, 2.896, 11.312], [6.449, 4.517, 9.273], [4.242, 11.921, 13.392], [4.31, 1.465, 15.43], [6.46, 3.16, 15.571], [6.45, 4.516, 13.338], [4.302, 5.941, 9.275], [4.298, 7.504, 11.303], [6.454, 8.879, 11.253], [6.449, 10.482, 9.272], [4.37, 6.0, 13.368], [4.305, 7.557, 15.44], [6.452, 9.149, 15.693], [6.468, 10.488, 13.35], [8.645, 0.038, 17.608], [8.611, 1.644, 19.701], [2.15, 3.177, 19.762], [2.151, 4.714, 17.637], [8.608, 0.135, 21.868], [8.607, 1.648, 24.024], [2.152, 3.164, 24.059], [2.151, 4.685, 21.914], [8.608, 0.117, 26.166], [8.608, 1.641, 28.312], [2.153, 3.163, 28.344], [2.15, 4.692, 26.199], [8.608, 0.112, 30.455], [8.606, 1.652, 32.579], [2.192, 3.104, 32.603], [2.164, 4.685, 30.496], [8.607, 6.207, 17.588], [8.613, 7.742, 19.729], [2.15, 9.279, 19.734], [2.153, 10.671, 17.518], [8.606, 6.201, 21.866], [8.606, 7.73, 24.013], [2.152, 9.249, 24.036], [2.151, 10.783, 21.893], [8.607, 6.211, 26.161], [8.608, 7.728, 28.31], [2.154, 9.251, 28.353], [2.151, 10.766, 26.192], [8.608, 6.189, 30.444], [8.608, 7.736, 32.557], [2.192, 9.185, 32.611], [2.165, 10.777, 30.506], [4.264, 0.04, 17.633], [4.297, 1.648, 19.718], [6.455, 3.165, 19.729], [6.454, 4.714, 17.604], [4.301, 0.134, 21.877], [4.304, 1.647, 24.03], [6.455, 3.167, 24.048], [6.455, 4.678, 21.889], [4.303, 0.112, 26.168], [4.304, 1.647, 28.303], [6.455, 3.165, 28.35], [6.457, 4.69, 26.197], [4.305, 0.157, 30.464], [4.306, 1.564, 32.668], [6.418, 3.112, 32.635], [6.446, 4.682, 30.51], [4.3, 6.209, 17.58], [4.297, 7.744, 19.723], [6.456, 9.247, 19.8], [6.453, 10.762, 17.672], [4.303, 6.202, 21.863], [4.304, 7.727, 24.017], [6.454, 9.249, 24.056], [6.454, 10.789, 21.924], [4.304, 6.209, 26.172], [4.304, 7.729, 28.322], [6.455, 9.247, 28.349], [6.457, 10.77, 26.201], [4.305, 6.231, 30.485], [4.305, 7.64, 32.692], [6.417, 9.182, 32.585], [6.444, 10.779, 30.493]]}, "run_times": ["r²SCAN+rVV10 relaxation of a strained layer in VASP, 2 runs (4 to 32 atoms): 54 to 2,533 s each on 16 vCPUs (AMD EPYC).", "r²SCAN and HSE06 levels of a strained layer in VASP, 2 runs (4 to 32 atoms): 94 to 1,489 s each on 16 vCPUs (AMD EPYC, Intel Xeon).", "r²SCAN levels of a strained layer, without and with spin–orbit coupling, in VASP, 2 runs (4 to 32 atoms): 46 to 946 s each on 16 vCPUs (AMD EPYC).", "r²SCAN relaxation of the superlattice in VASP (128 atoms): 4,185 s on 60 vCPUs (AMD EPYC)."]}